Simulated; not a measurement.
{"formula": "Ca2MgPN", "space_group": "P4/mmm", "property": "band gap under pressure", "method": {"name": "r²SCAN, from cells of slightly less and more volume with the shape and atoms relaxed, at 0 K", "program": "dft", "known_error": "In our tests of r²SCAN on nine mostly stiff crystals without moments, the gap's dE/d ln V was on average 1.0 eV from the measured one and its dE/dP 7 meV per GPa, though a soft crystal's error per GPa can be many times that."}, "caution": "Some of these results are doubtful; see the notes after them.", "structure": {"cell": {"a": 4.75, "c": 4.126}, "sites": [["Ca", "2e", 0, 0.5, 0.5], ["Mg", "1a", 0, 0, 0], ["P", "1c", 0.5, 0.5, 0], ["N", "1b", 0, 0, 0.5]], "relaxed_in": "r²SCAN", "starting_structure": "a calculated one from the Alexandria database"}, "values": {"gap_slope_with_pressure_meV_per_GPa": 5.9, "gap_slope_with_log_volume_eV": -0.45, "least_direct_gap_slope_with_log_volume_eV": -0.45, "hydrostatic_bulk_modulus_GPa": 76.4}, "ground_state": {"method": "r²SCAN", "program": "dft", "energy_above_hull_meV_per_atom": 62, "band_gap_eV": 0.06, "magnetic_order": "none"}, "notes_on_the_results": {"notes": ["With 1% less and more volume (steps of 0.01 in ln V), and the shape and atoms relaxed, the pressure changes by +0.78 and −0.75 GPa, which is a bulk modulus of 76.4 GPa. Each 1% of volume changes a by 0.36% and c by 0.29%.", "The r²SCAN gap changes by +4 meV when squeezed and by −5 meV when stretched, so dE/d ln V is −0.45 eV and dE/dP is 5.9 meV per GPa.", "The gap stays direct, so the least direct gap has nearly the same slope.", "A slope of under 1 eV in the volume is within the method's error, so even its sign is unsure.", "The remaining notes are on the crystal's structure and ground state.", "In r²SCAN, a gap as narrow as this crystal's is often half the real one, or less."]}, "run_times": {"this_property": ["r²SCAN relaxation in a fixed cell, 5 runs (5 atoms, 972 k-points, 1 step): 13 to 16 s each on 4 vCPUs (Intel Xeon), summing to 73 s.", "r²SCAN single point with band energies, 2 runs (5 atoms): 11 s (490 k-points, bands at 229 k-points) and 11 s (448 k-points, bands at 228 k-points) on 4 vCPUs (Intel Xeon).", "Together these used 6.3 vCPU-minutes."]}}